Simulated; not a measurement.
{"material": "amorphous Zr₇₉La₂₁ oxynitride with 11% N", "nominal_atomic_percent": {"La": 7.51, "N": 7.07, "O": 57.17, "Zr": 28.25}, "how_its_cells_were_made": "The learned potential PET-MAD-S 1.6 cooled 6 melts of about 99 atoms (starting temperature 3500 to 4200 K) at 77 to 280 K/ps, with its pressure corrected to DFT's, to 45% of their starting temperature, and then to 300 K in a few ps. VASP, in r²SCAN+rVV10 without spin, then relaxed each glass's atoms and volume at 0 K. Springs kept the hot anions from pairing. So fast a quench leaves more disorder than a real glass has, and the composition may really crystallise or unmix.", "cell": "Number 1 of 6. One cell's values scatter about the glass's.", "atoms_in_the_cell": {"La": 7, "N": 7, "O": 56, "Zr": 28}, "structure": {"method": "A learned potential's quench, last relaxed in r²SCAN+rVV10 by our DFT code.", "cubic_cell_side_angstrom": 10.969, "positions_angstrom": {"La": [[10.66, 1.18, 3.27], [3.5, 3.86, 7.97], [5.6, 4.58, 4.1], [5.2, 8.9, 4.59], [0.12, 1.95, 7.4], [3.34, 5.62, 1.66], [0.88, 10.14, 10.77]], "N": [[2.04, 10.84, 7.52], [10.3, 8.12, 3.32], [4.62, 1.53, 9.03], [2.59, 6.38, 8.45], [6.58, 10.87, 7.72], [10.35, 6.14, 8.87], [5.03, 6.78, 0.17]], "O": [[2.78, 0.49, 0.15], [4.48, 9.06, 2.08], [8.08, 5.83, 10.25], [3.29, 4.47, 3.74], [4.42, 4.0, 10.29], [1.11, 7.81, 6.12], [10.54, 2.73, 5.09], [5.02, 9.51, 9.76], [5.42, 2.93, 6.85], [9.52, 2.24, 9.09], [5.38, 5.91, 8.61], [7.87, 2.22, 6.47], [4.81, 5.99, 5.99], [2.51, 8.27, 10.49], [7.91, 4.93, 7.47], [1.73, 7.03, 2.65], [1.74, 5.26, 6.03], [0.25, 8.68, 8.9], [2.72, 3.22, 1.11], [9.56, 10.55, 0.45], [9.83, 10.69, 6.94], [5.92, 2.19, 3.88], [1.51, 3.08, 9.38], [6.65, 10.77, 4.42], [5.22, 6.66, 3.0], [9.57, 7.87, 6.43], [6.42, 4.52, 1.48], [10.27, 4.13, 7.28], [7.74, 8.23, 0.27], [4.43, 0.32, 6.18], [8.72, 9.62, 9.14], [3.6, 10.75, 3.93], [0.49, 4.36, 2.69], [8.95, 5.97, 2.49], [4.23, 8.43, 7.39], [7.43, 5.67, 5.16], [7.11, 8.18, 5.82], [5.01, 1.12, 1.53], [3.09, 8.11, 4.7], [6.82, 10.1, 1.36], [9.7, 3.79, 0.25], [2.24, 2.59, 6.25], [10.03, 5.61, 5.07], [8.22, 2.04, 1.7], [1.47, 10.0, 2.18], [0.9, 10.43, 4.98], [8.83, 10.78, 3.06], [0.14, 1.59, 0.81], [1.16, 5.55, 0.37], [7.51, 8.17, 3.1], [7.23, 3.48, 9.67], [1.85, 1.86, 3.79], [8.2, 3.6, 3.76], [7.27, 0.95, 10.27], [10.42, 7.77, 0.46], [7.36, 7.82, 8.36]], "Zr": [[1.15, 6.9, 9.77], [6.88, 0.75, 2.62], [4.17, 7.59, 9.4], [8.32, 4.18, 1.86], [3.05, 6.95, 6.38], [4.22, 10.68, 8.12], [9.16, 1.56, 10.95], [0.95, 3.41, 0.28], [6.61, 6.42, 7.01], [8.72, 7.23, 4.54], [3.46, 10.7, 1.99], [6.61, 1.96, 8.47], [8.09, 9.53, 7.18], [1.31, 8.69, 3.78], [2.55, 0.7, 5.43], [8.95, 9.14, 1.9], [9.05, 7.6, 9.71], [10.91, 6.16, 6.79], [4.06, 2.07, 0.01], [10.91, 6.35, 2.04], [6.97, 9.97, 10.15], [6.1, 5.12, 10.4], [9.12, 4.38, 9.08], [8.81, 3.92, 5.65], [6.01, 7.87, 1.59], [6.17, 1.36, 5.65], [0.49, 9.54, 7.03], [1.55, 3.81, 4.43]]}}, "density": {"method": "The volume that VASP's r²SCAN+rVV10 gave after the learned potential's quench.", "known_error": "It was 4% from the measured density (root mean square) in 45 oxide glasses and dense films.", "g_per_cm3": 5.69}, "thermal_conductivity": {"method": "Calculated by the harmonic theory of Allen and Feldman, in r²SCAN+rVV10 without spin, by our plane-wave PAW DFT code. That relaxed the cell's atoms again at its volume, to 0.003 eV/Å, and found its force constants by perturbation theory, at 500 eV and Γ. They were interpolated to 4×4×4 wavevectors, with the long-ranged forces of the Born charges. A mode's diffusivity sums its couplings to the others by the heat flux, and we gave that sum's delta function a Gaussian's standard deviation of 1.1 meV, which is four spacings of the lower half of the modes. The modes have Bose–Einstein statistics, and the structure is frozen at every temperature. Anharmonicity, the long free paths of sound waves, any electrons' heat and a film's interfaces are left out.", "known_error": "It usually reads low, and it failed its check on films. For about 55 bulk oxide glasses at room temperature, it gave a median 0.8 of the measured value, and 0.65 to 1.1 for eight in ten. About a quarter of those were measured as diffusivities, which we multiplied by our own heat capacities. For 19 oxide and nitride films the median was 0.8 too, but that range was 0.5 to 1.6, and it predicted the changes between one laboratory's films no better than assuming none. In–Zn and In–Ga–Zn oxides read 0.45 to 0.75, and no oxide of Hf or Zr could be checked. Other temperatures are nearly unchecked, and the cold values can be much lower still, as Si₃N₄'s was at 100 K.", "at_300_k_w_per_m_k": 0.888, "along_x_y_and_z_at_300_k_w_per_m_k": [0.901, 0.876, 0.886], "by_temperature_w_per_m_k": {"100 K": 0.449, "150 K": 0.625, "200 K": 0.747, "250 K": 0.83, "300 K": 0.888, "400 K": 0.957, "500 K": 0.994, "600 K": 1.02}}, "dielectric_response": {"method": "Perturbation theory in r²SCAN+rVV10 by our DFT code, on a shifted 2×2×2 mesh, with the ions' part from the harmonic modes at Γ. One soft mode can dominate that part in a cell.", "known_error": "These weren't themselves checked against measurements. In 356 oxide cells both constants were a median 2% above those of a method in VASP, whose static constant erred by about 25% against measured oxides. That one was 1.6 to 1.8 times too high for five of nine films with much La or Zr, and only 0.4 to 0.6 of the four highest measured constants, those of Nb₂O₅, SrTa₂O₆, LaLuO₃ and a bismuth borate.", "electronic_dielectric_constant": 4.97, "static_dielectric_constant": 28.5, "mean_born_charges_e": {"La": 4.38, "N": -3.35, "O": -2.66, "Zr": 5.06}}, "notes_on_the_results": {"remarks": ["1 of the 6 melts showed Bragg peaks at first, and ended amorphous only when cooled again, faster."]}, "run_times": ["r²SCAN+rVV10 relaxation, perturbation theory with a field and Allen–Feldman sums in our DFT code (98 atoms): 557 s on 16 vCPUs (AMD EPYC)."]}